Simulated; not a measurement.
{"film": "Mo", "face": "Mo(110)", "precursor": "MoO2I2", "co_reactants": ["CH3OH"], "about": "A calculated cycle of thermal atomic layer deposition (ALD), in growth on one face of the film itself, so it says nothing of nucleation on another material. Its values are calculated, and use a measurement only where they say so. The precursor and the process may never have been tried, and volatility wasn't calculated. * marks an adsorbed species, (g) a gas and (s) a solid. Formulas show which atoms are joined, and no multiple bonds.", "caveat": "In rev-vdW-DF2's tests of this slab with Cl, CO and an adatom, a finer k-mesh than the energies' moved an energy of adsorption by up to 0.03 eV (1.5%), a wider cell (where the site was the same) by 0.02 eV (0.8%), and more held layers by 0.02 eV (0.9%), where the percentages are of those energies' mean size.", "series": ["Thermal ALD on Mo(110) with CH3OH, in which the metal's precursor changes", "Thermal ALD on Mo(110) from MoO2I2, in which the co-reactant changes", "Thermal ALD from MoO2I2 and CH3OH, in which the film or its face changes"], "conditions": "MoO2I2 at 10 Pa for 2 s, then CH3OH at 100 Pa for 10 s, each followed by 5 s in vacuum.", "method": {"slab": "The slab was cut from the crystal at rev-vdW-DF2's lattice (a = 3.149 Å), and is 6.7 Å thick, with its lowest 50% of atoms held.", "dft": "Plane-wave PAW DFT in our DFT code. Each adsorbed fragment and each step was calculated alone on a slab about 11 to 14 Å wide. Learned potentials proposed poses and paths, and rev-vdW-DF2 gave the structures and the adsorbates' harmonic vibrations. r²SCAN+rVV10, optB88-vdW and RPBE are single points on those. optB88-vdW is close kin to rev-vdW-DF2, so their agreement shows little. RPBE has no dispersion, and can leave a molecule unbound on those structures, which acts as a false barrier to its landing, so its kinetics means little for bulky precursors.", "network": "The steps were listed by rule: the loss of each ligand, the scissions of small fragments, chosen transfers of H and of ligands, and the ways to volatile products. A step outside that list may be faster. A metal complex or silane that any of our cycles doses is taken only in the pose in which it lands, even where a step makes it on the face. Some have a form that is lower by 0.2 to about 2 eV, so such a step can be far too slow. No step here joins C* to C2*, which can matter. ", "rates": "Harmonic transition-state theory, on the adsorbates' own modes less a saddle's lowest, with those under 50 cm⁻¹ raised to that, and ideal gases with their full entropy. There's no tunnelling, and equivalent paths count once. Diffusion and a molecule's landing in its adsorbed state are assumed to have no barrier. An atom joins or leaves a solid, with no barrier, as a bare adatom. On a flat face a lone one usually lies well above the solid, so the last ligand may leave more easily at a real step or island. A metal atom can also do so with one of the face's O, as at a kink, and in a further run with one halogen. Either can give etching, which may or may not be real. Where DFT's layers of a compound film's own elements, or of Al or Zn, gather into islands, atoms also pass straight between those and the solids, which can speed etching as well as growth, though a step's values are a lone adatom's. Other atoms first have to leave theirs.", "simulation": "Our own mean-field rate equations, with 15 sites a nm² and nothing fitted to measurements, ran from the clean face for up to 100 cycles. Residues can go on building up for thousands, so even a growth that isn't marked as still changing may later fall, or stop. By-products never return, one with a metal, Si or B but no C or H leaves no faster than its vapour pressure in that functional allows (where it isn't also a reactant, and the calculated solids and 100 Pa of O2 can make it up; RPBE's is often many powers of ten above the others', and can give false etching), and the face keeps its structure. In a cycle, residues stay on top and block the face, and a solid that their chemical potentials favour is only noted. The precursor was also run by itself, on the steps that all its cycles on this face share, and once more with its metal's carbides, nitrides, oxides and phosphides free to grow and one atomic layer of the film within reach. Any carbon of its own can also become graphite, with no barrier, in a third such run, and in no other. In those three its own O, and its N except on a nitride, are crowded as its other fragments are. No other solid has a surface of its own, so the model can miss the growth of an oxide that ends a real window. The cycles ended sooner only where they repeated exactly, or were very slow to integrate. Any others are marked as still changing if their deposit varied by over 5% plus 0.005 atoms a nm² in the last 30, unless they swing. A swing's mean can depend on the time steps. Bare foreign adatoms that are under 1e-20 a site name no solid, unless the face also holds islands of them, or bare carbon chains. A gas whose solids weren't calculated is assumed to have another halide's vapour pressure: MoOI4 takes MoOBr4's. In rev-vdW-DF2 at 300 °C, 37 pairs of one metal's like chlorides, bromides and iodides, of which at least one was under 100 Pa, differed by a mean 0.8 powers of ten (6% of the free energy of vaporisation), and Mo's and Rh's fluorides by up to 4.", "crowding": "A fragment's binding weakens as in DFT's layers of it, or of one with the same two or more atoms other than H, and steeply beyond the densest, which a small cell can make too sharp for a large ligand. Any other, and NH3, is raised by the layer's spreading pressure times its van der Waals footprint, and if it's volatile by at most its binding. Any attraction in DFT's layers is left out, unless single atoms gather into islands. A gas with a calculated vapour pressure counts as volatile above 1e-4 Pa, a sharp switch that can itself start or stop the growth. Only this cycle's own layers lend their curves, so another cycle on this face may crowd the same fragment differently. A molecule that may lie on top of the layer takes almost no room, so one that evaporates slowly can pile up past a layer. A metal complex's saddle is raised as its reactants are, and any other by the mean of its two sides. There are no hydrogen bonds between unlike species, so NH3 and H2O are hindered too much. In 5678 of our rev-vdW-DF2 calculations of a fragment or a saddle in a layer of another, made after this rule was chosen, the mean rise was 0.52 eV, and 0.80 eV by this rule, whose mean error was 0.50 eV (77% of the rises' mean size). 40% of those layers were of O, CO, Cl or F, and 75% on pure metals. A full layer can jam, since a step's products need their whole size in it, which can give a false lack of growth. Growth can be very sensitive to those sizes: making one residue 7% smaller cut one cycle's a hundredfold, and giving fragments that differ only in H their own sizes, in place of one, moved some onsets by over 200 K, in several functionals alike. The model also assumes that H crowds only H, that bare metal atoms crowd only each other, that a co-reactant's own O, N, halogen, Si, B, Al or Zn species crowd only each other (but for O beside a halide or oxide precursor), and that all the rest crowd each other. In DFT's layers those groups do crowd each other. The assumption stands in for a real layer's defects and for reactions on top of it, so the groups' amounts can add up to more than a real face holds. One further run has a single group."}, "checks_against_measurements": ["This model missed our pass mark against published processes (70% of each outcome right, and temperatures within 50 K, better than guessing their median and 75% in order). So did an earlier version, whose cases guided its changes. It ran at its own doses, on flat faces, and is fitted to no case, but wasn't built blind to any. Growth counted, self-limited or not, at any temperature that the paper tried, unless one foreign solid stayed favoured. The figures are rev-vdW-DF2's. Its new cases are too few for a pass. Of 6 processes that grew the metal, it grew it in 3, but all of those are just old cases with one more dose. In 6 that grew an oxide or a nitride, it grew no metal, but nothing else either. For 7 precursors, its temperatures of decomposition were a mean 219 K from the published ones (42% of the absolute temperature; +162 K with its sign), or 120 K (23%; +40 K) if their carbon can become graphite, against 85 K for guessing their median. Many of the published ones are only upper bounds, and one is disputed. On the old cases, which are no test of the changes, it grew the metal in 19 of the 24 that did (RPBE in 4, and rev-vdW-DF2 in 2 if every adsorbate crowds every other), and wrongly in 3 of the 11 that didn't. It was off by 78 K (16%; +58 K) in 18 lowest reported temperatures of growth, against 47 K for guessing, and by 267 K (50%; +255 K) in 8 of decomposition, or 126 K (24%; +37 K) with graphite, against 86 K. Temperatures outside 50 to 650 °C count as those ends, and without graphite 9 of the 15 precursors didn't decompose below 650 °C. Most of the processes that grew the metal burn the ligands of Ru, Rh or Ir, and none confirms the model's growth from a chloride, or of a silicide or an aluminide.", "Against the tabulated enthalpies of 26 whole reactions of 12 precursors (halides, carbonyls and RuO₄), for each molecule of precursor, the mean absolute error was 1.57 eV (47% of the mean size) in rev-vdW-DF2, 1.59 (47%) in r²SCAN+rVV10, 1.94 (57%) in optB88-vdW and 1.76 (52%) in RPBE. Every one was too far uphill in every method, so the methods' spread doesn't show this error. VASP repeated three of them in all but RPBE, and was a further 0.05 to 0.36 eV uphill (2% to 13% of the error). In rev-vdW-DF2, 93 differences between them of over 0.3 eV (5.1 on average) were 15% off, and 95% had the right sign. So rev-vdW-DF2 missed our pass mark (0.5 eV and 15%). For 3 that burn two precursors' ligands, the mean absolute error was 5.53 eV (8.9% of the mean size) in rev-vdW-DF2, 4.46 (7.1%) in r²SCAN+rVV10, 5.67 (9.1%) in optB88-vdW and 4.88 (7.8%) in RPBE. So rev-vdW-DF2 missed our pass mark (the same).", "Against 15 barriers of small molecules on Ru, Rh, Ir and NiAl, derived from measurements (three are those of functionals that match molecular beams, one of them RPBE), the mean absolute error was 0.41 eV (46% of the mean size) in rev-vdW-DF2, 0.50 (55%) in r²SCAN+rVV10, 0.35 (39%) in optB88-vdW and 0.16 (18%) in RPBE. On average rev-vdW-DF2 put the 7 from the gas 0.56 eV (77%) too low, the 5 splittings on the surface 0.29 eV (31%) too low and the 3 recombinations 0.28 eV (22%) too high. In rev-vdW-DF2, 29 differences between them of over 0.2 eV (0.87 on average) were 58% off, and 86% had the right sign. So rev-vdW-DF2 missed our pass mark (0.2 eV and 25%, with differences under 50% off and 85% right in sign). RPBE met it. Trends between faces are barely tested. No measured case had a halogen, a precursor or a large ligand, or was on Mo or a silicide.", "Against 9 binding energies of H, O and small molecules on Ru, Rh and Ir, derived from measurements, the mean absolute error was 0.33 eV (29% of the mean size) in rev-vdW-DF2, 0.49 (43%) in r²SCAN+rVV10, 0.33 (29%) in optB88-vdW and 0.29 (25%) in RPBE. In rev-vdW-DF2, all of them were too strong. RPBE's error is mostly that of NH₃ and two alkanes, which it binds too weakly or not at all. In rev-vdW-DF2, 7 differences between them of over 0.2 eV (0.61 on average) were 25% off, and 100% had the right sign. So rev-vdW-DF2 missed our pass mark (0.2 eV and 25%, with differences under 50% off and 85% right in sign). Trends between faces are barely tested. No measured case had a halogen, a precursor or a large ligand, or was on Mo or a compound."], "this_network": {"fragments": 57, "steps": {"with a saddle": 103, "with no saddle on their lowest proposed path": 2, "with an estimated top": 4, "dropped, since a fragment of theirs falls apart by itself": 4, "left out for want of a value": 1}, "layers": 11, "left_out": ["MoI* + H* → Mo* + HI*"]}, "how_steps_are_given": "Each functional's list is the reaction energy and the barrier (electronic, in eV), and log10 of the rate constant per second at 200, 300 and 400 °C. All are for the bare face, and count from reactants that lie apart, so crowding changes them. A rate is the constant times each reactant's coverage, and a landing's is for one site at its dose's pressure. The bonds and the prefactor are rev-vdW-DF2's, and the prefactor goes with the electronic barrier at 300 °C. The lists of fastest steps rank only scissions, chosen transfers and desorption, and not additions or most other reverse steps, which may be faster.", "cycle": {"simulation": "rev-vdW-DF2's at 400 °C", "outcome": "no growth of Mo, with solid MoO2 favoured", "route": "A closed route for one unit of film, which doesn't run at any useful rate. It's pieced together from the commonest steps in any of that simulation's cycles, with a preference for taking up a co-reactant and for ordinary by-products.", "net": {"reaction": "MoO2I2(g) + 3 CH3OH(g) → Mo(s) + 3 HCHO(g) + 2 H2O(g) + 2 HI(g)", "electronic energy, and free energy at 200, 300 and 400 °C with each gas at 1 bar, in eV": {"rev-vdW-DF2": [4.07, 1.65, 1.26, 0.86], "r²SCAN+rVV10": [4.4, 1.99, 1.59, 1.19], "optB88-vdW": [4.25, 1.84, 1.44, 1.04], "RPBE": [4.07, 1.66, 1.26, 0.86]}, "agreement": "The functionals agree on the sign at 300 °C, where they differ by up to 0.33 eV, or 24% of its mean size.", "by_other_methods": {"about": "Enthalpy at 298 K, partly from measurement. The gases and the solid's free atoms are in each method, in Gaussians, with rev-vdW-DF2's vibrations. The atoms condense by their elements' measured enthalpies of sublimation (CRC Handbook, 2000), and a compound forms from its elements in rev-vdW-DF2. It has no spin–orbit coupling, whose lowering of a heavy atom would put deposition further downhill. No rate or simulation uses it. Against the tabulated enthalpies of 12 reductions of gaseous halides and oxides by H₂, the mean absolute error was 0.46 eV (20% of the mean size) in ωB97M-V, 0.55 (23%) in ωB97M(2) and 0.35 (15%) in CCSD(T). So ωB97M-V missed our pass mark (0.5 eV and 15%). On the 26 reactions by which the slabs' methods were checked, the mean absolute error was 0.72 eV (21% of the mean size) in ωB97M-V, 0.85 (25%) in ωB97M(2) and 0.32 (9.4%) in CCSD(T). On the 3 that burn ligands, the mean absolute error was 1.68 eV (2.7% of the mean size) in ωB97M-V, 1.68 (2.7%) in ωB97M(2) and 0.32 (2.1%) in CCSD(T) (on the 1 that gave a value). No scored case had Rh or Ir.", "enthalpy_at_25_°C_eV": {"CCSD(T)": 2.36, "ωB97M-V": 1.78, "ωB97M(2)": 2.94}}}, "doses": [{"dose": "MoO2I2", "sum": "MoO2I2(g) + 2 H* → Mo(s) + 2 HI(g) + 2 O*", "steps": [{"step": "MoO2I2(g) → MoO2I2*", "rev-vdW-DF2": [-6.28, 0.0, 3.6, 3.6, 3.5], "r²SCAN+rVV10": [-7.0, 0.0, 3.6, 3.6, 3.5], "optB88-vdW": [-6.14, 0.0, 3.6, 3.6, 3.5], "RPBE": [-4.01, 0.0, 3.6, 3.6, 3.5]}, {"step": "MoO2I2* → MoO2I* + I*", "rev-vdW-DF2": [-0.36, 0.35, 9.0, 9.6, 10.1], "r²SCAN+rVV10": [-0.3, 0.39, 8.6, 9.3, 9.8], "optB88-vdW": [-0.38, 0.29, 9.6, 10.2, 10.5], "RPBE": [-0.38, 0.33, 9.2, 9.8, 10.3], "bonds_at_the_saddle": "Mo–I 3.85 Å", "log10_prefactor": 12.7}, {"step": "MoO2I* → MoO2* + I*", "rev-vdW-DF2": [-0.18, 0.1, 11.1, 11.3, 11.4], "r²SCAN+rVV10": [-0.19, 0.12, 10.9, 11.1, 11.3], "optB88-vdW": [-0.18, 0.08, 11.4, 11.5, 11.6], "RPBE": [-0.21, 0.06, 11.5, 11.6, 11.7], "bonds_at_the_saddle": "Mo–I 4.12 Å", "log10_prefactor": 12.2}, {"step": "MoO2* → MoO* + O*", "rev-vdW-DF2": [0.02, 10.8, 11.1, 11.3], "r²SCAN+rVV10": [-0.01, 10.8, 11.1, 11.3], "optB88-vdW": [-0.01, 0.15, 11.0, 11.3, 11.5], "RPBE": [-0.07, 0.07, 11.8, 11.9, 12.0], "bonds_at_the_saddle": "Mo–O 3.15 Å", "log10_prefactor": 12.6}, {"step": "MoO* → Mo(s) + O*, as at a kink, with no saddle by assumption", "reaction_energy_eV": {"rev-vdW-DF2": -1.58, "r²SCAN+rVV10": -1.63, "optB88-vdW": -1.51, "RPBE": -1.52}}, {"step": "H* + O* → OH*", "times": "2", "rev-vdW-DF2": [1.12, 1.76, -4.9, -1.6, 0.7], "r²SCAN+rVV10": [1.17, 1.86, -5.9, -2.5, 0.0], "optB88-vdW": [1.12, 1.82, -5.4, -2.1, 0.3], "RPBE": [1.11, 1.74, -4.6, -1.4, 0.8], "bonds_at_the_saddle": "O–H 1.16 Å", "log10_prefactor": 13.9}, {"step": "OH* + I* → HI* + O*", "times": "2", "rev-vdW-DF2": [1.33, 1.43, -0.7, 1.7, 3.4], "r²SCAN+rVV10": [1.49, 1.59, -2.4, 0.3, 2.2], "optB88-vdW": [1.32, 1.44, -0.8, 1.6, 3.3], "RPBE": [1.26, 1.45, -0.9, 1.5, 3.2], "bonds_at_the_saddle": "I–H 1.75 Å, H–O 1.74 Å", "log10_prefactor": 14.3}, {"step": "HI* → HI(g)", "times": "2", "rev-vdW-DF2": [0.91, 0.91, 5.8, 7.4, 8.5], "r²SCAN+rVV10": [1.01, 1.01, 4.8, 6.6, 7.8], "optB88-vdW": [0.89, 0.89, 6.1, 7.6, 8.7], "RPBE": [0.32, 0.32, 12.2, 12.6, 12.9], "log10_prefactor": 15.4}]}, {"dose": "CH3OH", "sum": "3 CH3OH(g) + 2 O* → 3 HCHO(g) + 2 H2O(g) + 2 H*", "steps": [{"step": "CH3OH(g) → CH3OH*", "times": "3", "rev-vdW-DF2": [-0.84, 0.0, 5.2, 5.1, 5.1], "r²SCAN+rVV10": [-0.96, 0.0, 5.2, 5.1, 5.1], "optB88-vdW": [-0.87, 0.0, 5.2, 5.1, 5.1], "RPBE": [-0.27, 0.0, 4.4, 4.1, 4.0]}, {"step": "CH3OH* + O* → CH3O* + OH*", "times": "3", "rev-vdW-DF2": [-0.46, 11.4, 11.5, 11.6], "r²SCAN+rVV10": [-0.53, 0.15, 11.6, 11.7, 11.7], "optB88-vdW": [-0.47, 0.19, 11.2, 11.3, 11.4], "RPBE": [-0.18, 0.4, 9.0, 9.5, 9.9], "bonds_at_the_saddle": "O–H 1.23 Å, H–O 1.19 Å", "log10_prefactor": 13.0}, {"step": "CH3O* → HCHO* + H*", "times": "3", "rev-vdW-DF2": [-0.23, 0.88, 5.1, 6.4, 7.4], "r²SCAN+rVV10": [-0.32, 0.88, 5.0, 6.3, 7.3], "optB88-vdW": [-0.11, 0.96, 4.1, 5.7, 6.7], "RPBE": [-0.08, 0.97, 4.0, 5.6, 6.6], "bonds_at_the_saddle": "C–H 1.55 Å", "log10_prefactor": 14.1}, {"step": "HCHO* → HCHO(g)", "times": "3", "rev-vdW-DF2": [2.39, 2.39, -7.8, -3.4, -0.4], "r²SCAN+rVV10": [2.68, 2.68, -10.8, -5.9, -2.5], "optB88-vdW": [2.33, 2.33, -7.1, -2.9, 0.0], "RPBE": [1.57, 1.57, 1.0, 3.8, 5.8], "log10_prefactor": 17.6}, {"step": "OH* + H* → H2O*", "rev-vdW-DF2": [1.43, 1.81, -5.2, -1.9, 0.5], "r²SCAN+rVV10": [1.58, 1.95, -6.7, -3.1, -0.6], "optB88-vdW": [1.45, 1.86, -5.7, -2.3, 0.1], "RPBE": [1.17, 1.71, -4.2, -1.0, 1.2], "bonds_at_the_saddle": "O–H 1.19 Å", "log10_prefactor": 14.0}, {"step": "2 OH* → H2O* + O*", "rev-vdW-DF2": [0.32, 0.55, 8.0, 8.9, 9.5], "r²SCAN+rVV10": [0.41, 0.61, 7.4, 8.4, 9.1], "optB88-vdW": [0.34, 0.58, 7.7, 8.6, 9.2], "RPBE": [0.06, 0.52, 8.4, 9.2, 9.7], "bonds_at_the_saddle": "O–H 1.19 Å, H–O 1.23 Å", "log10_prefactor": 13.7}, {"step": "H2O* → H2O(g)", "times": "2", "rev-vdW-DF2": [0.68, 0.68, 8.4, 9.4, 10.2], "r²SCAN+rVV10": [0.79, 0.79, 7.2, 8.5, 9.3], "optB88-vdW": [0.69, 0.69, 8.3, 9.4, 10.1], "RPBE": [0.29, 0.29, 12.5, 12.9, 13.1], "log10_prefactor": 15.4}]}]}, "competing_reactions": {"fastest_steps_of_each_reactant_and_ligand": {"MoO2I2*": [{"step": "MoO2I2* → MoO2* + 2 I*, with no saddle by assumption", "note": "Many starts of MoO2I2* fell apart as they relaxed on the learned potential PET-MAD, so the simulation lets it split and rejoin with no saddle, beside any path that has one. DFT didn't test that.", "reaction_energy_eV": {"rev-vdW-DF2": -0.54, "r²SCAN+rVV10": -0.49, "optB88-vdW": -0.56, "RPBE": -0.6}}, {"step": "MoO2I2* → MoO2I* + I*", "values": "as above"}, {"step": "MoO2I2* → MoOI2* + O*", "rev-vdW-DF2": [-0.27, 0.42, 8.5, 9.2, 9.8], "r²SCAN+rVV10": [-0.24, 0.45, 8.2, 9.0, 9.6], "optB88-vdW": [-0.32, 0.4, 8.7, 9.4, 10.0], "RPBE": [-0.33, 0.38, 8.9, 9.6, 10.1], "bonds_at_the_saddle": "Mo–O 2.69 Å", "log10_prefactor": 12.9}, {"step": "MoO2I2* → MoO2I2(g)", "rev-vdW-DF2": [6.28, 6.28, -47.5, -35.9, -27.9], "r²SCAN+rVV10": [7.0, 7.0, -55.2, -42.3, -33.3], "optB88-vdW": [6.14, 6.14, -46.0, -34.7, -26.9], "RPBE": [4.01, 4.01, -23.3, -16.0, -10.9], "log10_prefactor": 19.3}], "CH3OH*": [{"step": "CH3OH* → CH3O* + H*", "rev-vdW-DF2": [-1.57, 0.25, 11.6, 11.7, 11.9], "r²SCAN+rVV10": [-1.69, 0.25, 11.5, 11.7, 11.8], "optB88-vdW": [-1.58, 0.28, 11.2, 11.4, 11.6], "RPBE": [-1.29, 0.41, 9.8, 10.3, 10.6], "bonds_at_the_saddle": "O–H 1.18 Å", "log10_prefactor": 13.9}, {"step": "CH3OH* + O* → CH3O* + OH*", "values": "as above"}, {"step": "CH3OH* → CH3OH(g)", "rev-vdW-DF2": [0.84, 0.84, 7.7, 9.1, 10.0], "r²SCAN+rVV10": [0.96, 0.96, 6.4, 8.0, 9.1], "optB88-vdW": [0.87, 0.87, 7.4, 8.8, 9.8], "RPBE": [0.27, 0.27, 13.0, 13.1, 13.1], "log10_prefactor": 16.5}]}, "the_precursor_alone": {"about": "One dose and purge of the precursor on the clean face at 400 °C, in rev-vdW-DF2's simulation.", "gases_given_off_less_taken_up_per_nm2": {"MoO2I2(g)": -11, "MoOI3(g)": 7.0, "I2(g)": 0.067, "MoOI2(g)": 0.014}, "left_on_each_nm2": {"O*": 14}, "doubt": "For its gases to leave at 400 °C, the model's crowding has to weaken their binding: MoOI3's by at least 4.2 eV. On a real face they may stay, or react in another way.", "one_of_its_routes": "MoO2I2(g) → 1/3 Mo(s) + 2/3 MoOI3(g) + 4/3 O*", "steps": [{"step": "MoO2I2(g) → MoO2I2*", "values": "as above"}, {"step": "MoO2I2* → MoOI2* + O*", "times": "2/3", "values": "as above"}, {"step": "MoO2I2* → MoO2* + 2 I*, with no saddle by assumption", "times": "1/3", "values": "as above"}, {"step": "MoOI2* + I* → MoOI3*", "times": "2/3", "rev-vdW-DF2": [0.24, 0.45, 7.8, 8.6, 9.2], "r²SCAN+rVV10": [0.24, 0.51, 7.1, 8.1, 8.7], "optB88-vdW": [0.25, 0.44, 7.9, 8.7, 9.3], "RPBE": [0.32, 0.48, 7.4, 8.3, 9.0], "bonds_at_the_saddle": "Mo–I 3.12 Å", "log10_prefactor": 12.5}, {"step": "MoOI3* → MoOI3(g)", "times": "2/3", "rev-vdW-DF2": [6.97, 6.97, -54.2, -41.4, -32.4], "r²SCAN+rVV10": [7.53, 7.53, -60.1, -46.3, -36.6], "optB88-vdW": [6.79, 6.79, -52.3, -39.8, -31.1], "RPBE": [4.58, 4.58, -28.7, -20.4, -14.5], "log10_prefactor": 19.9}, {"step": "MoO2* → MoO* + O*", "times": "1/3", "values": "as above"}, {"step": "MoO* → Mo(s) + O*, as at a kink, with no saddle by assumption", "times": "1/3", "values": "as above"}]}, "by_thermodynamics": {"about": "Each reactant's most favourable overall reaction by itself or with the film, whatever its rate, among the calculated solids and this network's gases, by rev-vdW-DF2's free energy at 300 °C.", "MoO2I2": {"reaction": "Mo(s) + MoO2I2(g) → MoI2(s) + MoO2(s)", "electronic energy, and free energy at 200, 300 and 400 °C with each gas at 1 bar, in eV": {"rev-vdW-DF2": [-2.69, -1.48, -1.24, -1.01], "r²SCAN+rVV10": [-3.13, -1.92, -1.68, -1.45], "optB88-vdW": [-2.95, -1.74, -1.5, -1.27], "RPBE": [-0.73, 0.47, 0.71, 0.95]}, "agreement": "The functionals disagree on the sign at 300 °C, where they differ by up to 2.39 eV, or 186% of its mean size."}, "CH3OH": {"reaction": "5/2 Mo(s) + CH3OH(g) → Mo2C(s) + 1/2 MoO2(s) + 2 H2(g)", "electronic energy, and free energy at 200, 300 and 400 °C with each gas at 1 bar, in eV": {"rev-vdW-DF2": [-1.41, -2.13, -2.19, -2.26], "r²SCAN+rVV10": [-1.32, -2.03, -2.09, -2.16], "optB88-vdW": [-1.53, -2.25, -2.31, -2.38], "RPBE": [-0.63, -1.35, -1.41, -1.48]}, "agreement": "The functionals agree on the sign at 300 °C, where they differ by up to 0.90 eV, or 45% of its mean size."}}, "decomposition_in_the_gas": {"method": "Single points in Gaussian bases in our DFT code, on PBE0-D3(BJ) structures, for the single steps that a search with the learned potential OrbMol-v2 found likeliest. Saddles have transition-state theory's rates, and bonds that break without one a ceiling, from rejoining at every collision. The rates are for 10 Pa of the vapour in 100 Pa of N2, and are forward ones alone, so less is lost where the products rejoin. Surfaces, chains and routes of several steps aren't counted, and can be far faster. Against 5 measured rates of silanes' and aluminium alkyls' eliminations at high pressure, the rates were off by a mean factor of 18.1 in ωB97M-V, 19.8 in PBE0-D3(BJ) and 86.0 in r²SCAN-D4. As free-energy barriers, in ωB97M-V, 8 differences between them of over 0.2 eV (0.68 on average) were 29% off, and 100% had the right sign. So ωB97M-V missed our pass mark (tenfold, with differences under 50% off and 85% right in sign). No transition metal's rate was checked, nor the slowing at low pressure. These rates aren't in the simulation.", "MoO2I2": {"fastest_at_400_°C": "MoO2I2 → MoO2I + I", "log10 of a ceiling on the calculated channels' forward rate per second at 200, 300 and 400 °C": {"ωB97M-V": [-12.8, -8.4, -5.3], "PBE0-D3(BJ)": [-15.4, -10.5, -7.0], "r²SCAN-D4": [-16.6, -11.4, -7.8], "ωB97M(2)": [-16.1, -11.0, -7.5], "CCSD(T)": [-15.3, -10.3, -6.9]}}, "CH3OH": {"fastest_at_400_°C": "CH3OH → CH3 + OH", "log10 of a ceiling on the calculated channels' forward rate per second at 200, 300 and 400 °C": {"ωB97M-V": [-27.2, -20.1, -15.0], "PBE0-D3(BJ)": [-26.3, -19.3, -14.4], "r²SCAN-D4": [-24.5, -17.9, -13.2], "ωB97M(2)": [-27.5, -20.3, -15.2], "CCSD(T)": [-26.8, -19.7, -14.8]}}}}, "simulated_growth": {"about": "Simulated every 25 °C. Growth is the metal's atoms a nm² in the last cycle, and counts from 0.15. It's unlimited, as in chemical vapour deposition, if it's over 30 or if a dose of the precursor by itself still deposits over a quarter as much after 200 to 1,900 s of it, on the shared steps, which lack any traps or routes that this cycle's add. That deposit may then still be changing, by tenfold or more. What one reactant deposits otherwise is named at about that share, and etching is a net loss of the metal. Such rates assume an endless supply of gas. Self-limited growth needn't be saturated, since the cycle may clear the residues that stop a reactant by itself. A window is where growth is self-limited, the metal's share of the deposit is within 9 at.% of the film's, the precursor doesn't go on depositing with its residues, and no foreign solid is named. One is named only if it's favoured at the end of every dose (in unlimited growth, of the precursor's), among the elements and the incomplete set of compounds, nearly all binary, that were calculated. The face also has to hold over one atom a nm² of each of its foreign elements, even if only in whole ligands, so a solid may be favoured within a window too. Of several, the one that gains most for each of its atoms is named, though another may be more stable. All four functionals put every checked deposition from a halide, a carbonyl or RuO4 too far uphill, by about half of its enthalpy's mean size, so a lack of growth, or etching, may be false even where they agree.", "doubt": "In rev-vdW-DF2 MoO2I2's dose is over 10,000 times its vapour pressure at 50 to 75 °C, so it would probably just condense there. The model doesn't let it, so any growth there may be false. Near or below the simulated amounts of O*, DFT's layers rebuild the face or react, so their saturation is unsure, and a real face may go on reacting.", "rev-vdW-DF2": {"outcomes": {"50 °C": "no growth of Mo, with solid MoO2 favoured", "75 to 250 °C": "no growth of Mo", "275 to 650 °C": "no growth of Mo, with solid MoO2 favoured"}, "°C": [100, 150, 200, 250, 300, 350, 400], "Mo in a cycle": [0, 0, 0.0071, 0, 0, 0, 0], "Mo from the precursor alone": [0, 0, 0, 0, 0.0086, 0, 0], "earlier_cycles_that_did_grow_where_the_last_doesn't,_if_ten_or_more": {"275 °C": 11}, "at_400_°C_where_the_cycles_give_no_growth": {"left_on_each_nm2": {"O*": 14}}}, "r²SCAN+rVV10": {"outcomes": {"50 to 125 °C": "no growth of Mo, with solid MoO2 favoured", "150 to 300 °C": "no growth of Mo", "325 to 650 °C": "no growth of Mo, with solid MoO2 favoured"}, "°C": [100, 150, 200, 250, 300, 350, 400], "Mo in a cycle": [0, 0, 0, 0.0089, 0, 0, 0], "Mo from the precursor alone": [0, 0, 0, 0.027, 0, 0, 0], "still_changing_in_the_last_cycle": "275 °C", "at_400_°C_where_the_cycles_give_no_growth": {"left_on_each_nm2": {"O*": 14}, "most_limiting_step": "The face is still slowly filling with O, of which the doses remove less than they bring."}}, "optB88-vdW": {"outcomes": {"50 to 125 °C": "no growth of Mo, with solid MoO2 favoured", "150 to 225 °C": "no growth of Mo", "250 to 650 °C": "no growth of Mo, with solid MoO2 favoured"}, "°C": [100, 150, 200, 250, 300, 350, 400], "Mo in a cycle": [0, 0, 0.013, 0, 0, 0, 0], "Mo from the precursor alone": [0, 0, 0.012, 0.025, 0, 0, 0], "still_changing_in_the_last_cycle": "225 °C", "at_400_°C_where_the_cycles_give_no_growth": {"left_on_each_nm2": {"O*": 14}, "most_limiting_step": "The face is still slowly filling with O, of which the doses remove less than they bring."}}, "RPBE": {"outcomes": {"50 to 650 °C": "no growth of Mo"}, "°C": [100, 150, 200, 250, 300, 350, 400], "Mo in a cycle": [0, 0, 0, 0, 0, 0, 0], "Mo from the precursor alone": [0, 0, 0, 0, 0, 0, 0], "at_400_°C_where_the_cycles_give_no_growth": {"left_on_each_nm2": {"O*": 14}}}, "rev-vdW-DF2, if every adsorbate crowds every other": {"50 °C": "no growth of Mo, with solid MoO2 favoured", "75 to 275 °C": "no growth of Mo", "300 to 650 °C": "no growth of Mo, with solid MoO2 favoured"}, "rev-vdW-DF2, if a metal atom can join or leave the film with one halogen, as at a kink": {"50 °C": "no growth of Mo, with solid MoO2 favoured", "75 to 250 °C": "no growth of Mo", "275 to 650 °C": "no growth of Mo, with solid MoO2 favoured"}}, "one_simulated_cycle": {"about": "Cycle 100 of rev-vdW-DF2's simulation at 400 °C, on each nm². Only the largest amounts are given.", "doses": [{"dose": "MoO2I2", "gases_given_off_less_taken_up": {}, "left_after_its_purge": {"O*": 14}}, {"dose": "CH3OH", "gases_given_off_less_taken_up": {"CH3OH(g)": -0.0075, "HCHO(g)": 0.0075, "H2(g)": 0.0075}, "left_after_its_purge": {"O*": 14}}]}, "simulated_window_up_to_400_°C": {"rev-vdW-DF2": "none", "r²SCAN+rVV10": "none", "optB88-vdW": "none", "RPBE": "none", "agreement": "No functional has one.", "rev-vdW-DF2, if every adsorbate crowds every other": "none", "rev-vdW-DF2, if the steps whose tops weren't found have no barrier": "none", "rev-vdW-DF2, if a metal atom can join or leave the film with one halogen, as at a kink": "none"}}